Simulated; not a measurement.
{"formula": "TiTe2", "space_group": "P-3m1", "property": "each d shell's own U and V, and the gap and moments with them", "method": {"name": "linear response for U and V, starting from the crystal as relaxed in r²SCAN+rVV10", "program": "dft", "settings": {"element": "Ti"}, "run_in": "PBEsol+U+V", "as_run": ["The DFT code calculated U and V by linear response in PBEsol, without spin and with no atom moved, and repeated that until they were self-consistent."], "by_quantity": ["band gap: PBEsol with its own U and V"], "in_general": "U, the repulsion within a d shell, and V, that with the ligands' p shells, come from their occupations' response to shifted levels, self-consistently in PBEsol, on the ground state's structure and magnetic order. A U belongs to its functional and orbitals, here the 2+ ions'. Gaps missed measured ones by 0.7 eV on average. A 3d oxide's valence top can be falsely O p, as in LiCoO₂. The DFT code calculates the states, their responses and each U and V. Our own scripts take means, gaps and orbitals' shares from its outputs, and the middle of any V that it gives only as a range.", "caveats": ["U and V are calculated, but the orbitals on which they act were chosen here partly for giving gaps nearer to some measured ones, perhaps including this crystal's."]}, "notes": ["The DFT code calculated U and V by linear response in PBEsol, without spin and with no atom moved, and repeated that until they were self-consistent."], "values": {"mean_U_by_linear_response_in_eV": 5.2, "mean_V_to_the_ligands_by_linear_response_in_eV": 0.37, "band_gap_by_PBEsol+U+V_in_eV": 0, "largest_moment_of_an_atom_by_PBEsol+U+V_in_μB": 0, "d_share_of_the_valence-band_top_by_PBEsol+U+V_in_%": null}, "structure": {"cell": {"a": 3.78, "c": 6.622}, "sites": [["Ti", "1a", 0, 0, 0], ["Te", "2d", "1/3", "2/3", 0.2565]], "relaxed_in": "r²SCAN+rVV10", "starting_structure": "a measured one from the Crystallography Open Database"}, "notes_on_the_results": {"notes": ["U: Ti 5.20 eV. V: Ti–Te 0.37 eV at 2.77 Å.", "Raising the d levels of one Ti atom drives electrons out of its shell at 0.749 per eV with the potential held, and at 0.158 once the other electrons have responded. U is roughly the difference of those two rates' reciprocals.", "Occupations of the natural d orbitals, out of 1: Ti, 2.32 electrons, 0.43 × 2, 0.11 × 2, 0.09 of each spin.", "Band gap: U and V, the same U alone and plain PBEsol all give none.", "Within 0.3 eV of the Fermi level the states are 59% Ti d and 32% Te p. Here d is counted on the 2+ ions' orbitals.", "The run has no spin, as the ground state has no moments, so its U can't open a Mott gap."]}, "run_times": {"this_calculation": ["PBEsol+U+V self-consistent Hubbard parameters by DFPT with ground states and bands (3 atoms, 192 k-points, 36-point q-mesh): 6.6 min on 4 vCPUs (AMD EPYC)."]}}